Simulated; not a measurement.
{"formula": "In5GaBi", "space_group": "P4/mmm", "property": "relaxed structure and formation energy", "method": {"name": "r²SCAN", "program": "dft", "known_error": "On alloys and other crystals with few anions or none in our tests, it missed measured formation enthalpies by 0.05 eV per atom and volumes by 1.5% on average. Its competing phases and elements may have used any of our builds. Put on one zero, their energies agreed within 0.13 meV per atom in nine of ten, but about one magnetic run in fifty ended in another state."}, "notes": ["A learned potential took the relaxation's first steps, and DFT finished it. No distortion of lower symmetry was looked for, except any that an order of spins or orbitals brings, so the crystal may be unstable against one.", "The hull is built from a list of measured and predicted phases of these elements, in the same method. Most of those were relaxed by a learned potential and then loosely by DFT, which in a few left the potential's cell as it was.", "Without spin–orbit coupling, which lowers free atoms of Tl, Pb, Bi and Po, the cohesive energy is too high.", "The states at the Fermi level are averaged over about 0.1 eV.", "A label such as In1 counts that element's sites, in the structure's order.", "The formation energy is relative to tetragonal In, α-Ga and rhombohedral Bi.", "Our list of phases has no other structure of this formula, so none was compared."], "values": {"formation_energy_eV_per_atom": 0.064, "energy_above_hull_meV_per_atom": 100, "cohesive_energy_eV_per_atom": 2.38, "band_gap_eV": 0.0, "states_at_fermi_level_per_eV_per_atom": 0.49, "unenhanced_sommerfeld_coefficient_mJ_per_K2_per_mol_of_atoms": 1.16, "density_g_per_cm3": 7.5, "volume_Å3_per_atom": 26.96, "magnetic_order": "none", "formation_energy_with_spin_orbit_eV_per_atom": 0.06, "band_gap_with_spin_orbit_eV": 0.0, "states_at_fermi_level_with_spin_orbit_per_eV_per_atom": 0.51, "dimensions_of_bonding": 3, "is_polar": false, "nearest_neighbours_Å": {"In–Ga": 2.94, "In–Bi": 3.22}, "neighbours": {"In1": "4 Bi at 3.22 Å and 8 In at 3.52 Å [cuboctahedron]", "In2": "2 Ga at 2.94 Å, 7 In (4 at 3.22, 2 at 3.52 and 1 at 3.71 Å) and 2 Bi at 3.52 Å", "Ga": "8 In at 2.94 Å [cube]", "Bi": "12 In (4 at 3.22 and 8 at 3.52 Å) [cuboctahedron]"}, "lowest_mixture_of_other_formulas": [{"formula": "In", "space_group": "Cmce", "share_of_atoms": 0.571, "formation_energy_eV_per_atom": -0.019, "lies_below_the_elements_reference": true, "structure_is_by_analogy": true}, {"formula": "InBi", "space_group": "F-43m", "share_of_atoms": 0.286, "formation_energy_eV_per_atom": -0.087, "structure_is_from": "the Materials Project"}, {"formula": "Ga", "share_of_atoms": 0.143}], "energy_above_that_mixture_meV_per_atom": 100}, "structure": {"cell": {"a": 4.557, "c": 9.088}, "sites": [["In", "1a", 0, 0, 0], ["In", "4i", 0, 0.5, 0.2957], ["Ga", "1d", 0.5, 0.5, 0.5], ["Bi", "1c", 0.5, 0.5, 0]], "relaxed_in": "r²SCAN", "before_relaxation": {"source": "a calculated one from the Alexandria database", "space_group": "P4/mmm", "cell": {"a": 4.687, "c": 8.905}, "sites": [["In", "1a", 0, 0, 0], ["In", "4i", 0, 0.5, 0.2932], ["Ga", "1d", 0.5, 0.5, 0.5], ["Bi", "1c", 0.5, 0.5, 0]]}}, "notes_on_the_results": {"notes": ["The values with spin–orbit coupling rest on a further run, with no atom moved. All the others leave it out. The coupling's change in the states at the Fermi level is only rough, above all near a band's edge, since its tetrahedra aren't corrected for the bands' curvature.", "The InBi in the mixture lies 63 meV per atom below a measured form, which is in space group P4/nmm (COD 9008957).", "No moments survive from a start with parallel spins."]}, "run_times": {"relaxation_and_ground_state": ["The learned potential PET-MAD, first guess at the structure, which DFT may not use (7 atoms): 11 s on 4 vCPUs (Intel Xeon).", "r²SCAN single point, 3 runs (7 atoms): from 8 s (192 k-points, light settings) to 12 s (192 k-points, spin-polarised, light settings) on 4 vCPUs (AMD EPYC), summing to 30 s.", "r²SCAN relaxation (7 atoms, 192 k-points, 5 steps): 14 s on 4 vCPUs (AMD EPYC).", "r²SCAN relaxation (7 atoms, 486 k-points, 8 steps): 13 s on 16 vCPUs (AMD EPYC).", "r²SCAN single point with band energies (7 atoms, 216 k-points, bands at 121 k-points): 18 s on 4 vCPUs (AMD EPYC).", "r²SCAN single point with density of states (7 atoms, 128 k-points, 1,024-point k-mesh for the density of states): 17 s on 4 vCPUs (AMD EPYC).", "r²SCAN+SOC single point with density of states (7 atoms, 128 k-points, 1,024-point k-mesh for the density of states): 16 s on 16 vCPUs (AMD EPYC).", "Together these used 14 vCPU-minutes."]}}